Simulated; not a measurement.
{"film": "amorphous SiO₂ of low density", "gas": "H₂", "bond": "Si–O", "reaction": "Si–O + H₂ → Si–H + H–O", "method": "Plane-wave PAW DFT in VASP 6.6.1, at Γ, in fixed periodic cells with one molecule and no spin. The learned potential PET-MAD, with D3(BJ), proposed paths from each bond's roomiest sides, chose the bonds that DFT repeats, and chose the optimiser's steps. r²SCAN+rVV10 converged every minimum and saddle on its own forces at 400 eV, and relaxed down both sides of each saddle. Vibrations, and the energies that an outcome or a doubt quotes, are also at those settings. The other energies are single points at those structures, at 600 eV and with harder PAW datasets for most non-metals, in r²SCAN+rVV10, r²SCAN, rev-vdW-DF2 and PBE0-D3(BJ), of which the last three may prefer other structures. The top and the products were also tried as a triplet and with opposed spins, in r²SCAN+rVV10.", "cells": "The film is modelled by 5 periodic cells, with no surface, which were chosen from 12 for a low energy and a wide gap. Each was built from chosen groups, with no dangling bond, by Wooten, Winer and Weaire's bond switching on our own rough springs, at a chosen 1.8 g/cm³, so its chemistry is assumed, and a deposited film has more defects. The learned potential PET-MAD-S 1.6 then relaxed each, with or without a brief anneal, and kept whichever of 60 or more local disturbances lowered it, and r²SCAN+rVV10 relaxed it to zero stress. This record uses 3 of them, with their atoms relaxed again in VASP.", "atoms_in_a_cell": {"Si": 36, "O": 72}, "check_against_measurements": "These reactions missed our check against the literature, which is thin, and covers only H₂O and H₂ at Si–O, Ge–O, Si–Si and Si–N. With zero-point energies, r²SCAN+rVV10's lowest energies of reaction were 0.5 to 1.6 eV under four measured enthalpies, in silica, a sodium silicate and amorphous silicon, with one sign right. That mean error of 1.1 eV, or 530% of their size, misses both our first mark of 35% and the looser 0.3 eV that replaced it. Looking afterwards, we found each measured value between our lowest and typical ones, so these quickly made cells' most strained bonds are probably weaker than those that such measurements see. Only two of three measured orders were right, as H₂ came out harder to free from silicon than from its nitride. Two barriers met their mark of 25% on average, which says little: H₂'s release from silicon was 36% too high, and SiO₂'s typical barrier for H₂O matched a value that a model only extrapolates from the growth of cracks.", "known_errors": "In 14 such reactions of small molecules, all four functionals put the top too low against CCSD(T), by 0.16 to 0.23 eV on average (12 to 18%). So their agreement doesn't bound the error, and a rate may be 10³ to 10⁴ times too high at 25 °C, though tunnelling would raise the true one. Their energies of reaction were 0.03 to 0.05 eV off (4 to 8%). At 26 bonds in films, none of them a sulphide or selenide, our second DFT code agreed in r²SCAN+rVV10 to about 0.01 eV (1 to 2%). So did a 2×2×2 mesh, but for In₂O₃ and silicon's Si–Si, where it was 0.05 to 0.08 eV higher (3 to 13%). The search can miss the molecule's lowest pose near a bond, which leaves a barrier too low. The rest is by the learned potential. In a cell twice as wide, tops moved by 0.05 eV on average (3%) and products by 0.08 eV (13%), mostly down. The choice of random bonds leaves a typical value unsure by about 0.2 eV (11% of a top, and 27% of an energy of reaction), and a lowest value depends on these cells' few most strained bonds. In eight cases of silicon's compounds with no metal, a search with twice the effort moved no lowest or median top or energy of reaction by over 0.07 eV (7% of their mean size).", "definitions": "The molecule H–Y splits across one of the film's bonds M–X, to give M–Y and X–H. Here M is Si, X is O, and Y is the molecule's other H. Energies over the free gas include the strain of making room in a cell of fixed volume, which a surface would spare, and which can outweigh the bonds' own energies in a dense film or for a large molecule. The molecule reacts alone, inside the film. A second molecule, a surface, a charge or a radical can lower the barrier greatly. Other reactions, as where H goes to an atom that isn't bonded to M, weren't searched, and may be easier or end lower. These products too may lie lower once they have moved further apart. The top is the path's highest saddle, and the barrier counts from the lowest minimum found before it, which is usually the intact molecule near the bond or bound to M. Its way through the film to that minimum isn't included, and may be the slower step. The potential also proposed other forms of the molecule and of the products near the path's two ends, and the ways between those and the path weren't followed. The energy of reaction is that of the products' lowest form found. Where the film relaxed lower once the gas was taken away, energies count from that. Rates are for one bond, by harmonic transition-state theory, with no tunnelling or back reaction. Only the molecule, M, X and X's own H vibrate, none more softly than 60 cm⁻¹. A prefactor goes with the barrier as given, and so holds the zero-point term. The rate at 1 bar is the rate once there times the chance that a molecule is there, in equilibrium with an ideal gas, and free energies have each gas at 1 bar. The film needn't last at these temperatures.", "search": "The cells have 432 such bonds. The potential searched 24 at random, and 24 more whose tops or products were their cell's lowest in a quicker look at the rest. At the random ones it found a saddle at 24. Those counts aren't DFT's.", "summary_eV": {"the lowest top over the free gas": {"r²SCAN+rVV10": 1.99, "r²SCAN": 2.06, "rev-vdW-DF2": 1.94, "PBE0-D3(BJ)": 1.94}, "the barrier at the bond with the lowest top": {"r²SCAN+rVV10": 2.08, "r²SCAN": 2.09, "rev-vdW-DF2": 2.06, "PBE0-D3(BJ)": 2.06}, "the lowest energy of reaction": {"r²SCAN+rVV10": 0.42, "r²SCAN": 0.51, "rev-vdW-DF2": 0.55, "PBE0-D3(BJ)": 0.27}, "a typical top over the free gas": {"r²SCAN+rVV10": 2.55, "r²SCAN": 2.65, "rev-vdW-DF2": 2.52, "PBE0-D3(BJ)": 2.5, "note": "It's over 3 bonds. M and X stay bonded at 1 of them."}, "a typical barrier": {"r²SCAN+rVV10": 2.64, "r²SCAN": 2.64, "rev-vdW-DF2": 2.59, "PBE0-D3(BJ)": 2.6, "note": "It's over 3 bonds. M and X stay bonded at 1 of them."}, "a typical energy of reaction": {"r²SCAN+rVV10": 1.69, "r²SCAN": 1.78, "rev-vdW-DF2": 1.65, "PBE0-D3(BJ)": 1.59, "note": "It's over 3 bonds. M and X stay bonded at 1 of them."}}, "methods_agree_on": {"the sign of the lowest energy of reaction": true, "the sign of a typical energy of reaction": true, "the order of the bonds' tops": true, "the order of their energies of reaction": true}, "bonds": [{"cell": 1, "atoms_M_and_X": [31, 65], "chosen_for": "low products", "outcome": "The path has one saddle.", "over_the_free_gas_and_the_bare_film_eV": {"before the top": {"r²SCAN+rVV10": -0.1, "r²SCAN": -0.04, "rev-vdW-DF2": -0.09, "PBE0-D3(BJ)": -0.13}, "top": {"r²SCAN+rVV10": 2.3, "r²SCAN": 2.38, "rev-vdW-DF2": 2.33, "PBE0-D3(BJ)": 2.23}, "products": {"r²SCAN+rVV10": 0.42, "r²SCAN": 0.51, "rev-vdW-DF2": 0.55, "PBE0-D3(BJ)": 0.27}}, "barrier_eV": {"r²SCAN+rVV10": 2.4, "r²SCAN": 2.42, "rev-vdW-DF2": 2.42, "PBE0-D3(BJ)": 2.36}, "r²SCAN+rVV10": {"zero-point_energies_to_add_eV": {"before the top": 0.04, "top": 0.12, "products": 0.25}, "top's_imaginary_wavenumber_with_the_rest_of_the_film_held_per_cm": 988, "bare_film": {"M's_neighbours_Å": "O 1.63, O 1.63, O 1.63, O 1.64", "X's_neighbours_Å": "Si 1.64, Si 1.64", "angles_at_X_from_M_degrees": [134], "distances_Å": {"M–X": 1.64}, "Bader_charges": {"M": 3.27, "X": -1.63}, "gap_at_Γ_eV": {"r²SCAN+rVV10": 6.38, "PBE0-D3(BJ)": 8.32}}, "before the top": {"distances_Å": {"M–X": 1.64, "M–Y": 3.49, "Y–H": 0.75, "X–H": 3.15}, "Bader_charges": {"M": 3.27, "X": -1.63, "Y": -0.01, "H": 0.01}, "Y's_neighbours_Å": "H 0.75", "gap_at_Γ_eV": {"r²SCAN+rVV10": 6.42, "PBE0-D3(BJ)": 8.37}}, "top": {"distances_Å": {"M–X": 1.97, "M–Y": 1.67, "Y–H": 1.05, "X–H": 1.18}, "Bader_charges": {"M": 3.22, "X": -1.52, "Y": -0.54, "H": 0.49}, "gap_at_Γ_eV": {"r²SCAN+rVV10": 6.03, "PBE0-D3(BJ)": 7.78}}, "products": {"distances_Å": {"M–X": 3.4, "M–Y": 1.46, "Y–H": 3.21, "X–H": 0.97}, "Bader_charges": {"M": 3.12, "X": -1.46, "Y": -0.64, "H": 0.65}, "Y's_neighbours_Å": "Si 1.46", "gap_at_Γ_eV": {"r²SCAN+rVV10": 6.45, "PBE0-D3(BJ)": 8.37}}, "atoms_about_M_at_the_top_Å": "Si(M) 0.00 0.00 0.00; O 0.14 0.48 1.55; O 0.21 1.23 -1.07; O -1.60 -0.34 -0.24; H(Y) 1.63 -0.27 -0.25; H(H) 1.31 -1.26 -0.22; O(X) 0.35 -1.93 -0.04; Si 0.47 -3.04 1.18; O 1.62 -2.47 2.14; O -0.90 -3.05 2.03; O 0.89 -4.50 0.60", "rates": {"25 °C": {"log10_prefactor_per_s": 9.7, "log10_rate_once_there_per_s": -30.9, "log10_rate_at_1_bar_per_s": -33.3, "its_range_over_the_methods": [-34.7, -32.2], "free_energy_of_reaction_eV": 0.97}, "400 °C": {"log10_prefactor_per_s": 9.7, "log10_rate_once_there_per_s": -8.3, "log10_rate_at_1_bar_per_s": -11.1, "its_range_over_the_methods": [-11.7, -10.6], "free_energy_of_reaction_eV": 1.43}, "900 °C": {"log10_prefactor_per_s": 9.5, "log10_rate_once_there_per_s": -0.8, "log10_rate_at_1_bar_per_s": -3.6, "its_range_over_the_methods": [-3.9, -3.3], "free_energy_of_reaction_eV": 2.04}}}}, {"cell": 2, "atoms_M_and_X": [11, 100], "chosen_for": "being typical", "outcome": "The path has one saddle. The products' lowest form is 0.31 eV under the path's own end. M and X are still bonded at the path's end, so any barrier to their parting isn't included.", "over_the_free_gas_and_the_bare_film_eV": {"before the top": {"r²SCAN+rVV10": -0.06, "r²SCAN": 0.04, "rev-vdW-DF2": -0.03, "PBE0-D3(BJ)": -0.06}, "top": {"r²SCAN+rVV10": 2.59, "r²SCAN": 2.69, "rev-vdW-DF2": 2.52, "PBE0-D3(BJ)": 2.55}, "products": {"r²SCAN+rVV10": 1.75, "r²SCAN": 1.82, "rev-vdW-DF2": 1.72, "PBE0-D3(BJ)": 1.65}}, "barrier_eV": {"r²SCAN+rVV10": 2.65, "r²SCAN": 2.64, "rev-vdW-DF2": 2.55, "PBE0-D3(BJ)": 2.61}, "r²SCAN+rVV10": {"zero-point_energies_to_add_eV": {"before the top": 0.09, "top": 0.15, "products": 0.24}, "top's_imaginary_wavenumber_with_the_rest_of_the_film_held_per_cm": 1057, "bare_film": {"M's_neighbours_Å": "O 1.59, O 1.61, O 1.62, O 1.64", "X's_neighbours_Å": "Si 1.61, Si 1.62", "angles_at_X_from_M_degrees": [125], "distances_Å": {"M–X": 1.61}, "Bader_charges": {"M": 3.26, "X": -1.63}, "gap_at_Γ_eV": {"r²SCAN+rVV10": 6.31, "PBE0-D3(BJ)": 8.24}}, "before the top": {"distances_Å": {"M–X": 1.61, "M–Y": 3.54, "Y–H": 0.74, "X–H": 4.57}, "Bader_charges": {"M": 3.26, "X": -1.63, "Y": 0.0, "H": 0.0}, "Y's_neighbours_Å": "H 0.74", "gap_at_Γ_eV": {"r²SCAN+rVV10": 6.37, "PBE0-D3(BJ)": 8.29}}, "top": {"distances_Å": {"M–X": 1.77, "M–Y": 1.63, "Y–H": 1.18, "X–H": 1.13}, "Bader_charges": {"M": 3.2, "X": -1.52, "Y": -0.61, "H": 0.55}, "gap_at_Γ_eV": {"r²SCAN+rVV10": 5.42, "PBE0-D3(BJ)": 7.12}}, "products": {"distances_Å": {"M–X": 3.09, "M–Y": 1.46, "Y–H": 4.17, "X–H": 0.96}, "Bader_charges": {"M": 3.11, "X": -1.47, "Y": -0.65, "H": 0.66}, "Y's_neighbours_Å": "Si 1.46", "gap_at_Γ_eV": {"r²SCAN+rVV10": 6.25, "PBE0-D3(BJ)": 8.19}}, "atoms_about_M_at_the_top_Å": "Si(M) 0.00 0.00 0.00; H(Y) -0.60 1.51 -0.02; O 0.40 0.26 1.58; O -1.34 -0.43 -0.90; O 0.79 -1.47 -0.09; O(X) 1.12 0.88 -1.05; H(H) 0.34 1.63 -0.73; Si 0.45 1.74 2.19; Si 0.38 -2.71 0.87; Si -1.23 -1.12 -2.37; O -0.76 -2.18 1.87; Si 1.30 0.56 -2.68; O 0.10 -0.45 -3.08; O 1.38 2.73 1.26; O -1.08 2.28 2.29; O -1.04 2.64 -2.16; O 2.74 -0.13 -2.83; O 1.16 2.03 -3.35; O -1.67 3.88 0.28; Si -2.10 3.52 -1.26", "rates": {"25 °C": {"log10_prefactor_per_s": 11.0, "log10_rate_once_there_per_s": -33.8, "log10_rate_at_1_bar_per_s": -38.8, "its_range_over_the_methods": [-40.4, -37.6], "free_energy_of_reaction_eV": 2.29}, "400 °C": {"log10_prefactor_per_s": 11.1, "log10_rate_once_there_per_s": -8.7, "log10_rate_at_1_bar_per_s": -13.6, "its_range_over_the_methods": [-14.4, -13.1], "free_energy_of_reaction_eV": 2.73}, "900 °C": {"log10_prefactor_per_s": 11.0, "log10_rate_once_there_per_s": -0.4, "log10_rate_at_1_bar_per_s": -5.1, "its_range_over_the_methods": [-5.5, -4.8], "free_energy_of_reaction_eV": 3.33}}}}, {"cell": 2, "atoms_M_and_X": [14, 51], "chosen_for": "being typical", "outcome": "The path has one saddle. The barrier counts from another minimum of the molecule's, which lies 0.02 eV under the path's start. M and X stay bonded in the products.", "over_the_free_gas_and_the_bare_film_eV": {"before the top": {"r²SCAN+rVV10": -0.1, "r²SCAN": 0.0, "rev-vdW-DF2": -0.09, "PBE0-D3(BJ)": -0.11}, "top": {"r²SCAN+rVV10": 2.52, "r²SCAN": 2.63, "rev-vdW-DF2": 2.52, "PBE0-D3(BJ)": 2.47}, "products": {"r²SCAN+rVV10": 1.71, "r²SCAN": 1.8, "rev-vdW-DF2": 1.69, "PBE0-D3(BJ)": 1.61}}, "barrier_eV": {"r²SCAN+rVV10": 2.62, "r²SCAN": 2.63, "rev-vdW-DF2": 2.61, "PBE0-D3(BJ)": 2.58}, "r²SCAN+rVV10": {"zero-point_energies_to_add_eV": {"before the top": 0.08, "top": 0.14, "products": 0.24}, "top's_imaginary_wavenumber_with_the_rest_of_the_film_held_per_cm": 1000, "bare_film": {"M's_neighbours_Å": "O 1.61, O 1.62, O 1.62, O 1.65", "X's_neighbours_Å": "Si 1.61, Si 1.62", "angles_at_X_from_M_degrees": [146], "distances_Å": {"M–X": 1.61}, "Bader_charges": {"M": 3.26, "X": -1.63}, "gap_at_Γ_eV": {"r²SCAN+rVV10": 6.31, "PBE0-D3(BJ)": 8.24}}, "before the top": {"distances_Å": {"M–X": 1.61, "M–Y": 3.37, "Y–H": 0.75, "X–H": 3.3}, "Bader_charges": {"M": 3.26, "X": -1.63, "Y": 0.0, "H": 0.0}, "Y's_neighbours_Å": "H 0.75", "gap_at_Γ_eV": {"r²SCAN+rVV10": 6.37, "PBE0-D3(BJ)": 8.29}}, "top": {"distances_Å": {"M–X": 1.8, "M–Y": 1.63, "Y–H": 1.18, "X–H": 1.11}, "Bader_charges": {"M": 3.2, "X": -1.54, "Y": -0.6, "H": 0.57}, "gap_at_Γ_eV": {"r²SCAN+rVV10": 5.54, "PBE0-D3(BJ)": 7.25}}, "products": {"distances_Å": {"M–X": 2.1, "M–Y": 1.48, "Y–H": 3.11, "X–H": 0.97}, "Bader_charges": {"M": 3.14, "X": -1.48, "Y": -0.66, "H": 0.67}, "Y's_neighbours_Å": "Si 1.48", "gap_at_Γ_eV": {"r²SCAN+rVV10": 5.98, "PBE0-D3(BJ)": 7.79}}, "atoms_about_M_at_the_top_Å": "Si(M) 0.00 0.00 0.00; H(Y) -1.08 1.22 0.14; O 1.26 1.03 0.29; O -0.55 -0.14 -1.57; O 0.78 -1.47 0.09; O(X) -0.87 -0.29 1.55; H(H) -1.30 0.66 1.16; Si 1.63 2.08 -0.87; O 0.35 3.04 -1.18; Si -1.71 -1.40 2.44; O -2.04 2.10 -2.17; O -1.35 -2.85 1.86; O -3.05 1.59 2.05; O -3.27 -0.99 2.33; O -1.21 -1.30 3.95; O -3.18 3.14 -0.08; Si -4.13 0.36 2.09", "rates": {"25 °C": {"log10_prefactor_per_s": 10.9, "log10_rate_once_there_per_s": -33.4, "log10_rate_at_1_bar_per_s": -37.4, "its_range_over_the_methods": [-39.3, -36.6], "free_energy_of_reaction_eV": 2.25}, "400 °C": {"log10_prefactor_per_s": 10.9, "log10_rate_once_there_per_s": -8.7, "log10_rate_at_1_bar_per_s": -13.0, "its_range_over_the_methods": [-13.9, -12.7], "free_energy_of_reaction_eV": 2.71}, "900 °C": {"log10_prefactor_per_s": 10.8, "log10_rate_once_there_per_s": -0.4, "log10_rate_at_1_bar_per_s": -4.7, "its_range_over_the_methods": [-5.2, -4.5], "free_energy_of_reaction_eV": 3.33}}}}, {"cell": 2, "atoms_M_and_X": [27, 48], "chosen_for": "a low top", "outcome": "The path has one saddle.", "over_the_free_gas_and_the_bare_film_eV": {"before the top": {"r²SCAN+rVV10": -0.09, "r²SCAN": -0.03, "rev-vdW-DF2": -0.11, "PBE0-D3(BJ)": -0.12}, "top": {"r²SCAN+rVV10": 2.06, "r²SCAN": 2.14, "rev-vdW-DF2": 1.96, "PBE0-D3(BJ)": 2.02}, "products": {"r²SCAN+rVV10": 1.4, "r²SCAN": 1.49, "rev-vdW-DF2": 1.3, "PBE0-D3(BJ)": 1.32}}, "barrier_eV": {"r²SCAN+rVV10": 2.14, "r²SCAN": 2.17, "rev-vdW-DF2": 2.07, "PBE0-D3(BJ)": 2.14}, "r²SCAN+rVV10": {"zero-point_energies_to_add_eV": {"before the top": 0.03, "top": 0.12, "products": 0.25}, "top's_imaginary_wavenumber_with_the_rest_of_the_film_held_per_cm": 1162, "bare_film": {"M's_neighbours_Å": "O 1.61, O 1.62, O 1.62, O 1.62", "X's_neighbours_Å": "Si 1.62, Si 1.63", "angles_at_X_from_M_degrees": [129], "distances_Å": {"M–X": 1.62}, "Bader_charges": {"M": 3.26, "X": -1.63}, "gap_at_Γ_eV": {"r²SCAN+rVV10": 6.31, "PBE0-D3(BJ)": 8.24}}, "before the top": {"distances_Å": {"M–X": 1.62, "M–Y": 3.29, "Y–H": 0.75, "X–H": 3.2}, "Bader_charges": {"M": 3.26, "X": -1.63, "Y": 0.0, "H": 0.0}, "Y's_neighbours_Å": "H 0.75", "gap_at_Γ_eV": {"r²SCAN+rVV10": 6.33, "PBE0-D3(BJ)": 8.28}}, "top": {"distances_Å": {"M–X": 1.8, "M–Y": 1.64, "Y–H": 1.17, "X–H": 1.13}, "Bader_charges": {"M": 3.21, "X": -1.55, "Y": -0.58, "H": 0.56}, "gap_at_Γ_eV": {"r²SCAN+rVV10": 6.08, "PBE0-D3(BJ)": 7.82}}, "products": {"distances_Å": {"M–X": 2.21, "M–Y": 1.46, "Y–H": 2.42, "X–H": 0.97}, "Bader_charges": {"M": 3.13, "X": -1.47, "Y": -0.65, "H": 0.65}, "Y's_neighbours_Å": "Si 1.46", "gap_at_Γ_eV": {"r²SCAN+rVV10": 6.18, "PBE0-D3(BJ)": 8.02}}, "atoms_about_M_at_the_top_Å": "Si(M) 0.00 0.00 0.00; O -0.54 -1.17 1.01; O 1.53 0.59 0.06; H(Y) -0.47 1.20 1.02; O 0.31 -0.95 -1.35; O(X) -1.41 0.78 -0.78; H(H) -1.29 1.32 0.20; Si -1.27 -2.57 0.72; Si 2.90 0.12 -0.66; Si -2.42 0.48 -2.09; O -1.50 -0.30 -3.14; O -3.71 -0.38 -1.63; O -2.92 1.93 -2.58", "rates": {"25 °C": {"log10_prefactor_per_s": 8.7, "log10_rate_once_there_per_s": -27.5, "log10_rate_at_1_bar_per_s": -29.2, "its_range_over_the_methods": [-30.5, -27.5], "free_energy_of_reaction_eV": 1.94}, "400 °C": {"log10_prefactor_per_s": 8.7, "log10_rate_once_there_per_s": -7.3, "log10_rate_at_1_bar_per_s": -9.3, "its_range_over_the_methods": [-9.9, -8.5], "free_energy_of_reaction_eV": 2.41}, "900 °C": {"log10_prefactor_per_s": 8.6, "log10_rate_once_there_per_s": -0.6, "log10_rate_at_1_bar_per_s": -2.5, "its_range_over_the_methods": [-2.8, -2.1], "free_energy_of_reaction_eV": 3.03}}}}, {"cell": 2, "atoms_M_and_X": [34, 60], "chosen_for": "a low top", "outcome": "The path has one saddle. The products' lowest form is 0.12 eV under the path's own end.", "over_the_free_gas_and_the_bare_film_eV": {"before the top": {"r²SCAN+rVV10": -0.09, "r²SCAN": -0.03, "rev-vdW-DF2": -0.12, "PBE0-D3(BJ)": -0.12}, "top": {"r²SCAN+rVV10": 1.99, "r²SCAN": 2.06, "rev-vdW-DF2": 1.94, "PBE0-D3(BJ)": 1.94}, "products": {"r²SCAN+rVV10": 0.91, "r²SCAN": 0.97, "rev-vdW-DF2": 0.83, "PBE0-D3(BJ)": 0.82}}, "barrier_eV": {"r²SCAN+rVV10": 2.08, "r²SCAN": 2.09, "rev-vdW-DF2": 2.06, "PBE0-D3(BJ)": 2.06}, "r²SCAN+rVV10": {"zero-point_energies_to_add_eV": {"before the top": 0.03, "top": 0.12, "products": 0.26}, "top's_imaginary_wavenumber_with_the_rest_of_the_film_held_per_cm": 1133, "bare_film": {"M's_neighbours_Å": "O 1.62, O 1.63, O 1.63, O 1.64", "X's_neighbours_Å": "Si 1.63, Si 1.64", "angles_at_X_from_M_degrees": [125], "distances_Å": {"M–X": 1.63}, "Bader_charges": {"M": 3.26, "X": -1.63}, "gap_at_Γ_eV": {"r²SCAN+rVV10": 6.31, "PBE0-D3(BJ)": 8.24}}, "before the top": {"distances_Å": {"M–X": 1.63, "M–Y": 3.6, "Y–H": 0.75, "X–H": 3.74}, "Bader_charges": {"M": 3.26, "X": -1.63, "Y": 0.0, "H": 0.0}, "Y's_neighbours_Å": "H 0.75", "gap_at_Γ_eV": {"r²SCAN+rVV10": 6.34, "PBE0-D3(BJ)": 8.29}}, "top": {"distances_Å": {"M–X": 1.86, "M–Y": 1.65, "Y–H": 1.1, "X–H": 1.16}, "Bader_charges": {"M": 3.21, "X": -1.53, "Y": -0.56, "H": 0.52}, "gap_at_Γ_eV": {"r²SCAN+rVV10": 6.0, "PBE0-D3(BJ)": 7.77}}, "products": {"distances_Å": {"M–X": 2.7, "M–Y": 1.46, "Y–H": 2.55, "X–H": 0.97}, "Bader_charges": {"M": 3.12, "X": -1.45, "Y": -0.65, "H": 0.65}, "Y's_neighbours_Å": "Si 1.46", "gap_at_Γ_eV": {"r²SCAN+rVV10": 6.29, "PBE0-D3(BJ)": 8.19}}, "atoms_about_M_at_the_top_Å": "Si(M) 0.00 0.00 0.00; O -1.41 0.20 0.82; H(Y) 0.10 1.57 -0.51; O 0.59 -1.43 0.59; O -0.08 -0.45 -1.59; H(H) 0.75 1.63 0.37; O(X) 1.20 0.87 1.12; Si -2.78 -0.61 0.58; Si 1.99 -2.15 0.37; Si 1.30 0.79 2.78; O 0.64 -0.56 3.35; O 0.52 2.08 3.28; O 2.85 0.83 3.20", "rates": {"25 °C": {"log10_prefactor_per_s": 9.2, "log10_rate_once_there_per_s": -26.0, "log10_rate_at_1_bar_per_s": -28.0, "its_range_over_the_methods": [-29.2, -27.2], "free_energy_of_reaction_eV": 1.47}, "400 °C": {"log10_prefactor_per_s": 9.2, "log10_rate_once_there_per_s": -6.4, "log10_rate_at_1_bar_per_s": -8.8, "its_range_over_the_methods": [-9.3, -8.4], "free_energy_of_reaction_eV": 1.94}, "900 °C": {"log10_prefactor_per_s": 9.0, "log10_rate_once_there_per_s": 0.1, "log10_rate_at_1_bar_per_s": -2.2, "its_range_over_the_methods": [-2.5, -2.0], "free_energy_of_reaction_eV": 2.57}}}}, {"cell": 3, "atoms_M_and_X": [5, 59], "chosen_for": "being typical", "outcome": "The path has one saddle.", "over_the_free_gas_and_the_bare_film_eV": {"before the top": {"r²SCAN+rVV10": -0.1, "r²SCAN": -0.02, "rev-vdW-DF2": -0.09, "PBE0-D3(BJ)": -0.12}, "top": {"r²SCAN+rVV10": 2.54, "r²SCAN": 2.63, "rev-vdW-DF2": 2.51, "PBE0-D3(BJ)": 2.48}, "products": {"r²SCAN+rVV10": 1.62, "r²SCAN": 1.71, "rev-vdW-DF2": 1.55, "PBE0-D3(BJ)": 1.53}}, "barrier_eV": {"r²SCAN+rVV10": 2.64, "r²SCAN": 2.65, "rev-vdW-DF2": 2.6, "PBE0-D3(BJ)": 2.6}, "r²SCAN+rVV10": {"zero-point_energies_to_add_eV": {"before the top": 0.05, "top": 0.13, "products": 0.25}, "top's_imaginary_wavenumber_with_the_rest_of_the_film_held_per_cm": 1056, "bare_film": {"M's_neighbours_Å": "O 1.61, O 1.62, O 1.62, O 1.63", "X's_neighbours_Å": "Si 1.62, Si 1.63", "angles_at_X_from_M_degrees": [129], "distances_Å": {"M–X": 1.62}, "Bader_charges": {"M": 3.26, "X": -1.62}, "gap_at_Γ_eV": {"r²SCAN+rVV10": 6.31, "PBE0-D3(BJ)": 8.21}}, "before the top": {"distances_Å": {"M–X": 1.62, "M–Y": 4.3, "Y–H": 0.75, "X–H": 3.21}, "Bader_charges": {"M": 3.26, "X": -1.62, "Y": 0.01, "H": -0.01}, "Y's_neighbours_Å": "H 0.75", "gap_at_Γ_eV": {"r²SCAN+rVV10": 6.35, "PBE0-D3(BJ)": 8.26}}, "top": {"distances_Å": {"M–X": 1.8, "M–Y": 1.63, "Y–H": 1.18, "X–H": 1.1}, "Bader_charges": {"M": 3.21, "X": -1.56, "Y": -0.6, "H": 0.59}, "gap_at_Γ_eV": {"r²SCAN+rVV10": 5.6, "PBE0-D3(BJ)": 7.3}}, "products": {"distances_Å": {"M–X": 2.88, "M–Y": 1.45, "Y–H": 2.1, "X–H": 0.96}, "Bader_charges": {"M": 3.13, "X": -1.46, "Y": -0.66, "H": 0.66}, "Y's_neighbours_Å": "Si 1.45", "gap_at_Γ_eV": {"r²SCAN+rVV10": 6.23, "PBE0-D3(BJ)": 8.07}}, "atoms_about_M_at_the_top_Å": "Si(M) 0.00 0.00 0.00; O -0.35 -1.20 1.03; H(Y) -0.82 -0.70 -1.23; O -1.11 1.22 0.00; O 1.21 0.79 0.89; O(X) 1.21 -0.48 -1.25; H(H) 0.26 -0.80 -1.69; Si -2.54 1.40 0.72; Si -0.31 -1.43 2.61; Si 2.77 -0.07 -1.65; O 3.10 1.28 -0.83; O -3.12 -1.76 -0.42; O 3.74 -1.26 -1.17; O -2.57 -1.37 -2.96; O 2.71 0.13 -3.25; Si -2.91 -2.50 -1.83", "rates": {"25 °C": {"log10_prefactor_per_s": 9.9, "log10_rate_once_there_per_s": -34.7, "log10_rate_at_1_bar_per_s": -37.5, "its_range_over_the_methods": [-38.9, -36.4], "free_energy_of_reaction_eV": 2.16}, "400 °C": {"log10_prefactor_per_s": 10.0, "log10_rate_once_there_per_s": -9.8, "log10_rate_at_1_bar_per_s": -12.9, "its_range_over_the_methods": [-13.6, -12.4], "free_energy_of_reaction_eV": 2.62}, "900 °C": {"log10_prefactor_per_s": 9.9, "log10_rate_once_there_per_s": -1.5, "log10_rate_at_1_bar_per_s": -4.6, "its_range_over_the_methods": [-4.9, -4.3], "free_energy_of_reaction_eV": 3.22}}}}], "run_times": ["r²SCAN+rVV10 relaxation of the film alone, in VASP, 3 runs (108 atoms): 182 to 308 s each on 16 vCPUs (AMD EPYC).", "a search for the reaction's paths with the learned potential PET-MAD and D3(BJ), 3 runs (110 atoms): 2,327 to 2,421 s each on 8 vCPUs (Intel Xeon).", "r²SCAN+rVV10 search for the saddle and its two sides, in VASP, with the learned potential PET-MAD choosing the steps, 6 runs (110 atoms): 2,097 to 3,245 s each on 16 vCPUs (AMD EPYC, Intel Xeon).", "r²SCAN+rVV10 relaxation of the products, in VASP, with the learned potential PET-MAD choosing the steps, 6 runs (110 atoms): 180 to 645 s each on 16 vCPUs (AMD EPYC, Intel Xeon).", "single points in r²SCAN+rVV10, then rev-vdW-DF2, then r²SCAN, then PBE0-D3(BJ), in VASP, 22 runs (2 to 110 atoms): 162 to 2,348 s each on 16 vCPUs (AMD EPYC, Intel Xeon).", "r²SCAN+rVV10 vibrations of the reacting atoms, by finite differences, in VASP, 24 runs (108 to 110 atoms): 546 to 1,953 s each on 16 vCPUs (AMD EPYC, Intel Xeon).", "r²SCAN+rVV10 single points with no spin, opposed spins and as a triplet, in VASP, 12 runs (110 atoms): 580 to 4,451 s each on 16 vCPUs (AMD EPYC, Intel Xeon).", "r²SCAN+rVV10 relaxation of the film once the gas is taken out, in VASP, with the learned potential PET-MAD choosing the steps, 6 runs (108 atoms): 150 to 371 s each on 16 vCPUs (AMD EPYC, Intel Xeon).", "r²SCAN+rVV10 relaxation and vibrations of the free gas, in VASP (2 atoms): 198 s on 16 vCPUs (AMD EPYC)."]}